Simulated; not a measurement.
{"material": "ZrO2 with Gd on 6.25% of the cation sites and F on 3.12% of the anion sites, stress-free", "series": ["Fluorite oxides with 2 Gd on cation sites and 2 F on anion sites, in a cell of 32 formula units, stress-free: the host changes", "ZrO2 with 2 X on cation sites and 2 F on anion sites, in a cell of 32 formula units, stress-free: the element X changes", "ZrO2 with n Gd on cation sites and n F on anion sites, in a cell of 32 formula units, stress-free: the number n changes"], "method": "Plane-wave PAW DFT in our DFT code, with static nuclei, in a neutral periodic cell of 32 formula units, Zr30Gd2O62F2. Structures were searched with the learned potential PET-MAD, which also proposed the steps, and relaxed on r²SCAN+rVV10's forces at the k-point (¼, ¼, ¼). Values in r²SCAN, PBEsol and LDA are each relaxed again in that functional, on its own lattice, and HSE06's are single points on the r²SCAN+rVV10 structures. Energies, gaps and charges are taken on four k-points that include Γ, after a search for lower electronic states, which also tries spin in the main method, and in the others if the gap is narrow. A gap is between the last filled and the first empty level there, a defect's included. The smooth cutoff is centred at 570 eV, or 510 eV in HSE06. The cell's edges are free and its angles held, but for the monoclinic phase's own. The polar phase's long axis is a, its polar and spacer layers alternate along b, and its polar axis is c. Space groups are those of the pure oxides. Each phase was tested for a plateau by relaxing its atoms further, towards 0.001 eV/Å, and then its cell if they moved, and any fall of over 0.5 meV per formula unit was kept. The cations are in one fixed quasi-random arrangement. The 4f shell of Gd is held in the core. Coordinations are Hoppe's effective ones, with their weighted bond lengths. PET-MAD tried each compensating vacancy or guest anion on each site in turn, separately in each stress-free phase. The search for the tetragonal phase leans against forms in which Hf and Zr lose their eighth bond, and of two searches for a sevenfold phase, one that keeps it whole is preferred to one that half collapses. Two cells' levels are lined up by the mean electrostatic potential at their O atoms. There is no vibrational, surface or interface energy.", "known_errors": ["The checks against measurements give mean differences, for r²SCAN+rVV10 unless another method is named. Our marks were set beforehand. A value's is in brackets, and changes between compositions or stresses have to be within 50% of their size, with 80% going the right way.", "The polar phase's lattice constants, against measured ones of HfO2 with Ce, Y or Zr and of ZrO2: 0.6% off on 16 values (mark 1%). This met our marks.", "The HSE06 gap, against a film of Hf0.5Zr0.5O2: 6% too high on 1 value (mark 10%). This met our marks.", "The tetragonal phase's energy over the monoclinic's at 0 K, against the heats of that change in hot HfO2 and ZrO2: 28% too high on 2 values (mark 30%); the change is 98% off. This missed our marks.", "Whether the dopants with which one lab found a high remanent polarisation (Y, La, Sr, Ba, Nd, Sm and Er) favour polar over monoclinic HfO2, at 6.25%, more than those with a low one (Al, Ga, In, Mg, Co and Ni): 42 of 42 pairs go the right way. This met our marks. The order within either group wasn't tested.", "Which way HfO2's phases move with more Y, Sr, Ba, Mg or Ce, against experiment: 5 of 6 go the right way. This met our marks. The wrong one is Mg's.", "Other dopants weren't checked, nor the effects of vacancies or strain.", "VASP's r²SCAN+rVV10 differs by 6% on 23 energies (of 36 meV per formula unit on average).", "In undoped crystals, on 33 energies (of 47 meV per formula unit on average), the differences from the RPA are 6% for r²SCAN+rVV10, 33% for r²SCAN, 13% for PBEsol, 35% for LDA and 50% for HSE06.", "A doped cell's stress-free phases are searched twice, the second time harder. So a lower form may remain.", "Another quasi-random arrangement of the dopants changed 84 energies between phases by 24% on average, and 28 meV per formula unit at most."], "energy_over_the_polar_phase_meV_per_formula_unit": {"monoclinic (P2₁/c)": {"r²SCAN+rVV10": -23.0, "r²SCAN": -39.0, "PBEsol": -42.0, "LDA": -29.0, "HSE06": -50.7, "methods_agree_on_the_sign": "yes"}, "antipolar orthorhombic (Pbca)": {"r²SCAN+rVV10": -10.8, "r²SCAN": -6.5, "PBEsol": -8.1, "LDA": -10.7, "HSE06": -3.1, "methods_agree_on_the_sign": "yes"}, "tetragonal (P4₂/nmc)": {"r²SCAN+rVV10": 23.6, "r²SCAN": 27.6, "PBEsol": 22.7, "LDA": 6.9, "HSE06": 28.7, "methods_agree_on_the_sign": "yes"}}, "lowest_of_these": {"r²SCAN+rVV10": "monoclinic", "r²SCAN": "monoclinic", "PBEsol": "monoclinic", "LDA": "monoclinic", "HSE06": "monoclinic"}, "r²SCAN+rVV10_over_the_polar_phase_in_two_other_quasi_random_arrangements_searched_once_meV_per_formula_unit": [{"monoclinic": -29.6, "antipolar": -16.7, "tetragonal": 24.1}, {"monoclinic": -27.2, "antipolar": -10.8, "tetragonal": 21.0}], "changes": {"from": "ZrO2, stress-free", "the monoclinic (P2₁/c) phase's energy over the polar phase's, in meV per formula unit": {"r²SCAN+rVV10": 11.2, "r²SCAN": 11.4, "PBEsol": 10.7, "LDA": 10.5, "HSE06": 12.0, "methods_agree_on_the_sign": "yes"}, "the antipolar orthorhombic (Pbca) phase's energy over the polar phase's, in meV per formula unit": {"r²SCAN+rVV10": 3.0, "r²SCAN": 3.5, "PBEsol": 3.1, "LDA": 2.5, "HSE06": 4.3, "methods_agree_on_the_sign": "yes"}, "the tetragonal (P4₂/nmc) phase's energy over the polar phase's, in meV per formula unit": {"r²SCAN+rVV10": -3.2, "r²SCAN": -2.8, "PBEsol": -3.3, "LDA": -3.2, "HSE06": -3.0, "methods_agree_on_the_sign": "yes"}, "the polar phase's gap, in eV": {"r²SCAN+rVV10": 0.02, "r²SCAN": 0.03, "PBEsol": 0.01, "LDA": 0.0, "HSE06": 0.01, "methods_agree_on_the_sign": "too close to tell"}, "the polar phase's last filled and first empty levels, in eV": {"HSE06": [-0.02, -0.01]}}, "phases": {"polar orthorhombic (Pca2₁)": {"search": "PET-MAD relaxed 171 starts, of which 171 kept this phase, and r²SCAN+rVV10 refined 17.", "r²SCAN+rVV10": {"a_b_c_A": [5.293, 5.088, 5.113], "volume_per_cation_site_A3": 34.42, "by_element": {"Gd": {"coordination": 6.9, "bond_A": 2.289, "bader_charge_e": 2.22}, "Zr": {"coordination": 6.7, "bond_A": 2.147, "bader_charge_e": 2.69}, "O": {"coordination": 3.4, "bond_A": 2.15, "bader_charge_e": -1.35}, "F": {"coordination": 2.9, "bond_A": 2.23, "bader_charge_e": -0.82}}, "mean_anion_shifts_from_fluorite_A": {"tetragonal_along_a": 0.357, "polar_along_c": 0.279, "antipolar_along_c": 0.273}, "rms_shift_from_the_pure_phase_A": 0.08}, "r²SCAN": {"a_b_c_A": [5.309, 5.099, 5.127]}, "PBEsol": {"a_b_c_A": [5.278, 5.077, 5.1]}, "LDA": {"a_b_c_A": [5.232, 5.042, 5.06]}, "gap_eV": {"r²SCAN+rVV10": 4.42, "r²SCAN": 4.43, "PBEsol": 3.88, "LDA": 3.9, "HSE06": 5.53}, "lowest_sites_found": [{"what": "F", "bonded_sites": ["Gd", "Zr", "Zr"], "nearest_dopant_A": 2.2}, {"what": "F", "bonded_sites": ["Gd", "Zr", "Zr"], "nearest_dopant_A": 2.0}]}, "monoclinic (P2₁/c)": {"search": "PET-MAD relaxed 171 starts, of which 171 kept this phase, and r²SCAN+rVV10 refined 17.", "r²SCAN+rVV10": {"a_b_c_A": [5.321, 5.16, 5.244], "angles_deg": [90.0, 90.0, 99.0], "volume_per_cation_site_A3": 35.55, "by_element": {"Gd": {"coordination": 6.9, "bond_A": 2.274, "bader_charge_e": 2.21}, "Zr": {"coordination": 6.7, "bond_A": 2.144, "bader_charge_e": 2.68}, "O": {"coordination": 3.4, "bond_A": 2.149, "bader_charge_e": -1.34}, "F": {"coordination": 2.9, "bond_A": 2.202, "bader_charge_e": -0.8}}}, "r²SCAN": {"a_b_c_A": [5.362, 5.185, 5.237], "angles_deg": [90.0, 90.0, 99.2]}, "PBEsol": {"a_b_c_A": [5.326, 5.16, 5.222], "angles_deg": [90.0, 90.0, 99.4]}, "LDA": {"a_b_c_A": [5.269, 5.117, 5.192], "angles_deg": [90.0, 90.0, 99.4]}, "gap_eV": {"r²SCAN+rVV10": 4.22, "r²SCAN": 4.25, "PBEsol": 3.68, "LDA": 3.68, "HSE06": 5.3}, "last_filled_and_first_empty_levels'_shifts_from_the_polar_phase_eV": {"HSE06": [-0.02, -0.25]}, "lowest_sites_found": [{"what": "F", "bonded_sites": ["Gd", "Zr", "Zr"], "nearest_dopant_A": 2.1}, {"what": "F", "bonded_sites": ["Gd", "Zr", "Zr"], "nearest_dopant_A": 2.1}]}, "antipolar orthorhombic (Pbca)": {"search": "PET-MAD relaxed 171 starts, of which 171 kept this phase, and r²SCAN+rVV10 refined 16.", "r²SCAN+rVV10": {"a_b_c_A": [5.281, 5.055, 5.114], "volume_per_cation_site_A3": 34.13, "by_element": {"Gd": {"coordination": 7.0, "bond_A": 2.284, "bader_charge_e": 2.22}, "Zr": {"coordination": 6.8, "bond_A": 2.151, "bader_charge_e": 2.69}, "O": {"coordination": 3.4, "bond_A": 2.153, "bader_charge_e": -1.35}, "F": {"coordination": 3.0, "bond_A": 2.225, "bader_charge_e": -0.82}}}, "r²SCAN": {"a_b_c_A": [5.291, 5.068, 5.128]}, "PBEsol": {"a_b_c_A": [5.268, 5.044, 5.101]}, "LDA": {"a_b_c_A": [5.229, 5.008, 5.06]}, "gap_eV": {"r²SCAN+rVV10": 4.33, "r²SCAN": 4.32, "PBEsol": 3.79, "LDA": 3.82, "HSE06": 5.45}, "last_filled_and_first_empty_levels'_shifts_from_the_polar_phase_eV": {"HSE06": [-0.12, -0.2]}, "lowest_sites_found": [{"what": "F", "bonded_sites": ["Gd", "Zr", "Zr"], "nearest_dopant_A": 2.0}, {"what": "F", "bonded_sites": ["Gd", "Zr", "Zr"], "nearest_dopant_A": 2.0}]}, "tetragonal (P4₂/nmc)": {"search": "PET-MAD relaxed 171 starts, of which 171 kept this phase, and r²SCAN+rVV10 refined 18.", "r²SCAN+rVV10": {"a_b_c_A": [5.217, 5.107, 5.116], "volume_per_cation_site_A3": 34.07, "by_element": {"Gd": {"coordination": 7.7, "bond_A": 2.335, "bader_charge_e": 2.23}, "Zr": {"coordination": 6.6, "bond_A": 2.153, "bader_charge_e": 2.7}, "O": {"coordination": 3.3, "bond_A": 2.16, "bader_charge_e": -1.35}, "F": {"coordination": 2.8, "bond_A": 2.23, "bader_charge_e": -0.81}}, "rms_shift_from_the_pure_phase_A": 0.13, "share_of_Hf_and_Zr_with_eight_bonds_of_those_that_vacancies_allow": 0.9}, "r²SCAN": {"a_b_c_A": [5.243, 5.119, 5.126]}, "PBEsol": {"a_b_c_A": [5.195, 5.094, 5.103]}, "LDA": {"a_b_c_A": [5.126, 5.054, 5.065]}, "gap_eV": {"r²SCAN+rVV10": 4.59, "r²SCAN": 4.6, "PBEsol": 4.03, "LDA": 4.0, "HSE06": 5.72}, "last_filled_and_first_empty_levels'_shifts_from_the_polar_phase_eV": {"HSE06": [-0.18, 0.01]}, "lowest_sites_found": [{"what": "F", "bonded_sites": ["Gd", "Zr", "Zr", "Zr"], "nearest_dopant_A": 2.1}, {"what": "F", "bonded_sites": ["Zr", "Zr", "Zr", "Zr"], "nearest_dopant_A": 4.2}]}, "non-polar orthorhombic (Pbcn)": {"search": "PET-MAD relaxed 283 starts, of which 171 kept this phase, and r²SCAN+rVV10 refined 18.", "not_found": "In r²SCAN+rVV10 it relaxed to a structure nearer to the tetragonal phase. It ended 0.10 Å rms from the pure tetragonal phase, with 0 atoms over 0.7 Å from its sites, and 5% of the way to the monoclinic phase. That end lies at +27.8 meV per formula unit from the polar phase."}}, "r²SCAN+rVV10_structure_of_the_polar_phase": {"cell_A": [[10.586, 0.0, 0.0], [0.0, 10.175, 0.0], [0.0, 0.0, 10.225]], "fractional_positions": {"Gd": "0.0092 0.0069 0.9963; 0.2341 0.5151 0.2533", "Zr": "0.0151 0.0090 0.4991; 0.9832 0.2438 0.2511; 0.9832 0.2424 0.7499; 0.0147 0.5070 0.9983; 0.0153 0.5073 0.5051; 0.9763 0.7294 0.2531; 0.9848 0.7394 0.7492; 0.2455 0.0151 0.2562; 0.2344 0.0077 0.7469; 0.2628 0.2334 0.9905; 0.2652 0.2439 0.5042; 0.2352 0.5084 0.7514; 0.2649 0.7418 0.9979; 0.2650 0.7453 0.5027; 0.5170 0.0061 0.9996; 0.5171 0.0083 0.5024; 0.4951 0.2380 0.2526; 0.4862 0.2422 0.7520; 0.5143 0.5101 0.9973; 0.5136 0.5117 0.4986; 0.4851 0.7445 0.2495; 0.4852 0.7417 0.7500; 0.7385 0.0080 0.2494; 0.7348 0.0086 0.7493; 0.7639 0.2440 0.0008; 0.7664 0.2432 0.5005; 0.7302 0.5080 0.2490; 0.7331 0.5078 0.7475; 0.7660 0.7377 0.9956; 0.7648 0.7441 0.5007", "O": "0.1437 0.1405 0.1289; 0.1158 0.1449 0.3749; 0.1336 0.1429 0.6232; 0.1224 0.1508 0.8683; 0.0604 0.4059 0.1745; 0.1784 0.4079 0.4453; 0.0643 0.4119 0.6872; 0.1863 0.4102 0.9369; 0.1213 0.6601 0.1220; 0.1096 0.6482 0.3826; 0.1368 0.6429 0.6273; 0.1164 0.6390 0.8737; 0.1849 0.9135 0.4314; 0.0671 0.9079 0.6777; 0.1891 0.9038 0.9208; 0.3907 0.1102 0.1259; 0.3688 0.1137 0.3758; 0.3865 0.1084 0.6252; 0.3670 0.1023 0.8740; 0.4271 0.3492 0.4200; 0.3162 0.3387 0.6835; 0.4310 0.3399 0.9315; 0.3885 0.6136 0.1219; 0.3713 0.6196 0.3829; 0.3847 0.6063 0.6282; 0.3664 0.6064 0.8748; 0.3137 0.8462 0.1769; 0.4309 0.8516 0.4238; 0.3207 0.8426 0.6767; 0.4366 0.8393 0.9287; 0.6366 0.1427 0.1271; 0.6173 0.1435 0.3770; 0.6364 0.1447 0.6270; 0.6131 0.1422 0.8772; 0.5595 0.4095 0.1773; 0.6787 0.4081 0.4276; 0.5650 0.4086 0.6774; 0.6799 0.4079 0.9267; 0.6341 0.6432 0.1248; 0.6153 0.6460 0.3748; 0.6340 0.6439 0.6245; 0.6163 0.6431 0.8737; 0.5706 0.9093 0.1788; 0.6832 0.9095 0.4280; 0.5680 0.9086 0.6776; 0.6851 0.9088 0.9284; 0.8802 0.1139 0.1325; 0.8651 0.1068 0.3784; 0.8855 0.1073 0.6253; 0.8586 0.1135 0.8709; 0.8109 0.3428 0.1810; 0.9309 0.3427 0.4290; 0.8174 0.3432 0.6763; 0.9329 0.3384 0.9310; 0.8784 0.6020 0.1248; 0.8630 0.6064 0.3741; 0.8833 0.6081 0.6242; 0.8642 0.5972 0.8733; 0.8265 0.8456 0.1714; 0.9304 0.8429 0.4257; 0.8172 0.8424 0.6763; 0.9291 0.8247 0.9216", "F": "0.0674 0.9113 0.2000; 0.3176 0.3297 0.1760"}}, "run_times": ["one phase's search with PET-MAD, and its r²SCAN+rVV10 relaxations in our DFT code, 20 runs (96 atoms): 597 to 5,099 s each on 8 vCPUs (AMD EPYC, Intel Xeon).", "tighter r²SCAN+rVV10 relaxations of the phases in our DFT code, 12 runs (96 atoms): 45 to 189 s each on 8 vCPUs (AMD EPYC, Intel Xeon).", "r²SCAN+rVV10 single points in our DFT code, with a search for lower electronic states and Bader charges (96 atoms): 4,390 s on 8 vCPUs (Intel Xeon).", "the phases, bands and saddle relaxed again in r²SCAN, in our DFT code, with steps from PET-MAD (96 atoms): 1,696 s on 8 vCPUs (AMD EPYC).", "tighter r²SCAN relaxations of the phases in our DFT code (96 atoms): 347 s on 8 vCPUs (Intel Xeon).", "r²SCAN single points in our DFT code, with a search for lower electronic states (96 atoms): 371 s on 8 vCPUs (AMD EPYC).", "the phases, bands and saddle relaxed again in PBEsol, in our DFT code, with steps from PET-MAD (96 atoms): 2,478 s on 8 vCPUs (Intel Xeon).", "tighter PBEsol relaxations of the phases in our DFT code (96 atoms): 306 s on 8 vCPUs (Intel Xeon).", "PBEsol single points in our DFT code, with a search for lower electronic states (96 atoms): 473 s on 8 vCPUs (Intel Xeon).", "the phases, bands and saddle relaxed again in LDA, in our DFT code, with steps from PET-MAD (96 atoms): 2,065 s on 8 vCPUs (Intel Xeon).", "tighter LDA relaxations of the phases in our DFT code (96 atoms): 334 s on 8 vCPUs (AMD EPYC).", "LDA single points in our DFT code, with a search for lower electronic states (96 atoms): 559 s on 8 vCPUs (AMD EPYC).", "HSE06 single points in our DFT code, with a search for lower electronic states (96 atoms): 2,897 s on 16 vCPUs (Intel Xeon).", "r²SCAN+rVV10 single points in our DFT code, with a search for lower electronic states, 2 runs (96 atoms): 187 to 253 s each on 8 vCPUs (AMD EPYC, Intel Xeon)."]}